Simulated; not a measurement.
{"material": "amorphous Sn₀.₈Dy₀.₂O₁.₉ on GaN", "family": "amorphous insulators on GaN and silicon carbide", "design": {"channel": "GaN", "host": "Sn", "guest": "Dy", "share": 0.2, "nitrogen": 0}, "what": "one periodic stack of amorphous Sn₀.₈Dy₀.₂O₁.₉ and GaN(0001), with two interfaces", "formula": "Dy8Ga120Sn32H18N120O85", "method": "Quenched from the melt with the learned potential PET-MAD, and partly relaxed in r²SCAN (our DFT code) with the channel's inner planes held. The barriers use this stack's line-up, HSE06 edges for the channel, and dielectric-dependent PBE0 edges for the vibrating glass. The channel is two mirrored halves, whose backs are capped with hydrogen and face each other across a gap.", "check_against_measurements": {"summary": "Barriers for holes were compared with 18 photoemission values from three groups, mostly of simple oxides on GaN. A change of insulator within one group's values was 0.63 eV off, against 1.03 eV for predicting no change, but among the metal oxides alone it was hardly better than predicting no change. Barriers for electrons failed the same check (1.6 eV off, no better than no change), and oxynitrides, the interface's own dipole and the other properties are unchecked.", "properties": {"barrier for holes": {"bar": "missed, with an error in a change of 0.63 eV, where 0.5 was allowed and predicting no change gives 1.03", "least_change_taken_as_resolved": "0.65 eV"}}, "failed": {"barrier for electrons": "an error in a change of 1.63 eV, against a bar of 0.50 and 1.60 for predicting no change"}}, "known_limit": "Against 12 measured cases on GaN and SiC, ten of this method's conduction edges were within about 0.8 eV, as often high as low. MgO's was about 3 eV too low, and that of an oxide of Al and Ti 1.5 eV too high. So a change in the barrier for electrons between insulators was no better than predicting none. Where our DFT code holds a lanthanide's 4f shell in the core, it uses pslibrary's PAW files with an added f projector. That projector was set by agreement with VASP, so a repeat in VASP isn't wholly independent.", "caveats": ["The learned potential treated Dy as Y. DFT has Dy with its 4f shell in the core, so the edges leave out any 4f levels.", "By our own rule, a cell is partly crystallised if its cations' strongest Bragg peak is over half a perfect crystal's. Glassy ones have 0.15 to 0.4 of it, and some lie between.", "The hybrid's gaps of these glasses can miss those of real films by about 2 eV either way. Silica's is 9.9 eV against a measured 8.9 (Afanas'ev and Stesmans, 2000), and MgO's barriers on GaN are 2.3 eV for holes and 0.1 for electrons, against a measured 1.2 and 2.8 (Supardan and colleagues, 2019)."], "quench_ps": 13.8, "partly_crystallised": false, "strongest_bragg_peak_of_the_cations": 0.406, "barriers_ev": {"electrons": -1.156, "holes": 1.476}, "r2scan_gap_at_one_k_point_ev": 1.424, "largest_force_left_ev_angstrom": 0.11, "structure_from_learned_potential": {"lattice_angstrom": [[9.567, 5.524, 0.0], [-9.567, 5.524, 0.0], [0.0, 0.0, 47.089]], "sites_fractional": [["Ga", 0.9982, 0.5024, 0.5954], ["Ga", 0.1689, 0.8369, 0.5984], ["Ga", 0.0019, 0.0019, 0.5965], ["Ga", 0.1692, 0.338, 0.5971], ["Ga", 0.3353, 0.6688, 0.5942], ["Ga", 0.3366, 0.1693, 0.5975], ["Ga", 0.5034, 0.5044, 0.5977], ["Ga", 0.6683, 0.8353, 0.5944], ["Ga", 0.5018, 0.0005, 0.5965], ["Ga", 0.6684, 0.3384, 0.5963], ["Ga", 0.8348, 0.6689, 0.5946], ["Ga", 0.838, 0.1689, 0.5956], ["N", 0.1667, 0.6697, 0.5827], ["N", 0.3365, 0.0024, 0.5831], ["N", 0.1685, 0.1699, 0.5832], ["N", 0.3345, 0.5011, 0.5822], ["N", 0.5017, 0.8363, 0.5815], ["N", 0.5015, 0.3351, 0.5828], ["N", 0.6683, 0.6688, 0.5817], ["N", 0.8365, 0.0023, 0.5819], ["N", 0.669, 0.1695, 0.5833], ["N", 0.8331, 0.5017, 0.5815], ["N", 0.0029, 0.8366, 0.5825], ["N", 0.0026, 0.3371, 0.5823], ["Ga", 0.1665, 0.6677, 0.5412], ["Ga", 0.3335, 0.0003, 0.5416], ["Ga", 0.1672, 0.1673, 0.5416], ["Ga", 0.3336, 0.4995, 0.5411], ["Ga", 0.5003, 0.834, 0.5405], ["Ga", 0.4999, 0.3335, 0.5415], ["Ga", 0.6663, 0.6662, 0.5407], ["Ga", 0.8342, 0.0003, 0.5407], ["Ga", 0.6668, 0.1671, 0.5414], ["Ga", 0.833, 0.4999, 0.5405], ["Ga", 0.001, 0.8341, 0.5412], ["Ga", 0.0009, 0.334, 0.541], ["N", 0.0, 0.5, 0.5271], ["N", 0.1667, 0.8333, 0.5271], ["N", 0.0, 0.0, 0.5271], ["N", 0.1667, 0.3333, 0.5271], ["N", 0.3333, 0.6667, 0.5271], ["N", 0.3333, 0.1667, 0.5271], ["N", 0.5, 0.5, 0.5271], ["N", 0.6667, 0.8333, 0.5271], ["N", 0.5, 0.0, 0.5271], ["N", 0.6667, 0.3333, 0.5271], ["N", 0.8333, 0.6667, 0.5271], ["N", 0.8333, 0.1667, 0.5271], ["Ga", 0.0, 0.5, 0.4855], ["Ga", 0.1667, 0.8333, 0.4855], ["Ga", 0.0, 0.0, 0.4855], ["Ga", 0.1667, 0.3333, 0.4855], ["Ga", 0.3333, 0.6667, 0.4855], ["Ga", 0.3333, 0.1667, 0.4855], ["Ga", 0.5, 0.5, 0.4855], ["Ga", 0.6667, 0.8333, 0.4855], ["Ga", 0.5, 0.0, 0.4855], ["Ga", 0.6667, 0.3333, 0.4855], ["Ga", 0.8333, 0.6667, 0.4855], ["Ga", 0.8333, 0.1667, 0.4855], ["N", 0.1667, 0.6667, 0.4719], ["N", 0.3333, 1.0, 0.4719], ["N", 0.1667, 0.1667, 0.4719], ["N", 0.3333, 0.5, 0.4719], ["N", 0.5, 0.8333, 0.4719], ["N", 0.5, 0.3333, 0.4719], ["N", 0.6667, 0.6667, 0.4719], ["N", 0.8333, 1.0, 0.4719], ["N", 0.6667, 0.1667, 0.4719], ["N", 0.8333, 0.5, 0.4719], ["N", 0.0, 0.8333, 0.4719], ["N", 1.0, 0.3333, 0.4719], ["Ga", 0.1667, 0.6667, 0.4304], ["Ga", 0.3333, 1.0, 0.4304], ["Ga", 0.1667, 0.1667, 0.4304], ["Ga", 0.3333, 0.5, 0.4304], ["Ga", 0.5, 0.8333, 0.4304], ["Ga", 0.5, 0.3333, 0.4304], ["Ga", 0.6667, 0.6667, 0.4304], ["Ga", 0.8333, 1.0, 0.4304], ["Ga", 0.6667, 0.1667, 0.4304], ["Ga", 0.8333, 0.5, 0.4304], ["Ga", 0.0, 0.8333, 0.4304], ["Ga", 1.0, 0.3333, 0.4304], ["N", 0.0, 0.5, 0.4168], ["N", 0.1667, 0.8333, 0.4168], ["N", 0.0, 0.0, 0.4168], ["N", 0.1667, 0.3333, 0.4168], ["N", 0.3333, 0.6667, 0.4168], ["N", 0.3333, 0.1667, 0.4168], ["N", 0.5, 0.5, 0.4168], ["N", 0.6667, 0.8333, 0.4168], ["N", 0.5, 0.0, 0.4168], ["N", 0.6667, 0.3333, 0.4168], ["N", 0.8333, 0.6667, 0.4168], ["N", 0.8333, 0.1667, 0.4168], ["Ga", 0.0, 0.5, 0.3752], ["Ga", 0.1667, 0.8333, 0.3752], ["Ga", 0.0, 0.0, 0.3752], ["Ga", 0.1667, 0.3333, 0.3752], ["Ga", 0.3333, 0.6667, 0.3752], ["Ga", 0.3333, 0.1667, 0.3752], ["Ga", 0.5, 0.5, 0.3752], ["Ga", 0.6667, 0.8333, 0.3752], ["Ga", 0.5, 0.0, 0.3752], ["Ga", 0.6667, 0.3333, 0.3752], ["Ga", 0.8333, 0.6667, 0.3752], ["Ga", 0.8333, 0.1667, 0.3752], ["N", 0.1667, 0.6667, 0.3616], ["N", 0.3333, 1.0, 0.3616], ["N", 0.1667, 0.1667, 0.3616], ["N", 0.3333, 0.5, 0.3616], ["N", 0.5, 0.8333, 0.3616], ["N", 0.5, 0.3333, 0.3616], ["N", 0.6667, 0.6667, 0.3616], ["N", 0.8333, 1.0, 0.3616], ["N", 0.6667, 0.1667, 0.3616], ["N", 0.8333, 0.5, 0.3616], ["N", 0.0, 0.8333, 0.3616], ["N", 1.0, 0.3333, 0.3616], ["H", 0.3333, 1.0, 0.34], ["H", 0.1667, 0.1667, 0.34], ["H", 0.3333, 0.5, 0.34], ["H", 0.5, 0.8333, 0.34], ["H", 0.6667, 0.6667, 0.34], ["H", 0.6667, 0.1667, 0.34], ["H", 0.8333, 0.5, 0.34], ["H", 0.0, 0.8333, 0.34], ["H", 1.0, 0.3333, 0.34], ["Ga", 0.99, 0.4943, 0.001], ["Ga", 0.1638, 0.8299, 0.9998], ["Ga", 0.9982, 0.001, 0.9999], ["Ga", 0.1647, 0.3355, 0.0005], ["Ga", 0.3285, 0.6646, 0.9999], ["Ga", 0.3291, 0.161, 0.0021], ["Ga", 0.4974, 0.4968, 0.0001], ["Ga", 0.6589, 0.8256, 0.9984], ["Ga", 0.5001, 0.9995, 0.9991], ["Ga", 0.6595, 0.3316, 0.9994], ["Ga", 0.8275, 0.6655, 0.0002], ["Ga", 0.8357, 0.1627, 0.9988], ["N", 0.1608, 0.6614, 0.0137], ["N", 0.3315, 0.9939, 0.014], ["N", 0.162, 0.1666, 0.0139], ["N", 0.3329, 0.5005, 0.0134], ["N", 0.4959, 0.8298, 0.0133], ["N", 0.495, 0.3308, 0.0145], ["N", 0.6615, 0.6634, 0.0138], ["N", 0.8269, 0.9919, 0.0127], ["N", 0.6688, 0.1675, 0.0127], ["N", 0.8258, 0.4993, 0.0136], ["N", 0.9965, 0.8331, 0.0132], ["N", 0.9968, 0.3304, 0.0145], ["Ga", 0.1662, 0.6661, 0.0549], ["Ga", 0.3336, 0.9986, 0.0551], ["Ga", 0.1658, 0.1668, 0.0552], ["Ga", 0.3336, 0.5003, 0.0549], ["Ga", 0.4997, 0.8331, 0.0546], ["Ga", 0.5, 0.3334, 0.0553], ["Ga", 0.666, 0.6666, 0.0549], ["Ga", 0.8321, 0.9988, 0.0545], ["Ga", 0.6674, 0.167, 0.0542], ["Ga", 0.8321, 0.4998, 0.0549], ["Ga", 0.9998, 0.8335, 0.0547], ["Ga", 0.9993, 0.3326, 0.0552], ["N", 0.0, 0.5, 0.0687], ["N", 0.1667, 0.8333, 0.0687], ["N", 0.0, 0.0, 0.0687], ["N", 0.1667, 0.3333, 0.0687], ["N", 0.3333, 0.6667, 0.0687], ["N", 0.3333, 0.1667, 0.0687], ["N", 0.5, 0.5, 0.0687], ["N", 0.6667, 0.8333, 0.0687], ["N", 0.5, 0.0, 0.0687], ["N", 0.6667, 0.3333, 0.0687], ["N", 0.8333, 0.6667, 0.0687], ["N", 0.8333, 0.1667, 0.0687], ["Ga", 0.0, 0.5, 0.1103], ["Ga", 0.1667, 0.8333, 0.1103], ["Ga", 0.0, 0.0, 0.1103], ["Ga", 0.1667, 0.3333, 0.1103], ["Ga", 0.3333, 0.6667, 0.1103], ["Ga", 0.3333, 0.1667, 0.1103], ["Ga", 0.5, 0.5, 0.1103], ["Ga", 0.6667, 0.8333, 0.1103], ["Ga", 0.5, 0.0, 0.1103], ["Ga", 0.6667, 0.3333, 0.1103], ["Ga", 0.8333, 0.6667, 0.1103], ["Ga", 0.8333, 0.1667, 0.1103], ["N", 0.1667, 0.6667, 0.1239], ["N", 0.3333, 1.0, 0.1239], ["N", 0.1667, 0.1667, 0.1239], ["N", 0.3333, 0.5, 0.1239], ["N", 0.5, 0.8333, 0.1239], ["N", 0.5, 0.3333, 0.1239], ["N", 0.6667, 0.6667, 0.1239], ["N", 0.8333, 1.0, 0.1239], ["N", 0.6667, 0.1667, 0.1239], ["N", 0.8333, 0.5, 0.1239], ["N", 0.0, 0.8333, 0.1239], ["N", 1.0, 0.3333, 0.1239], ["Ga", 0.1667, 0.6667, 0.1655], ["Ga", 0.3333, 1.0, 0.1655], ["Ga", 0.1667, 0.1667, 0.1655], ["Ga", 0.3333, 0.5, 0.1655], ["Ga", 0.5, 0.8333, 0.1655], ["Ga", 0.5, 0.3333, 0.1655], ["Ga", 0.6667, 0.6667, 0.1655], ["Ga", 0.8333, 1.0, 0.1655], ["Ga", 0.6667, 0.1667, 0.1655], ["Ga", 0.8333, 0.5, 0.1655], ["Ga", 0.0, 0.8333, 0.1655], ["Ga", 1.0, 0.3333, 0.1655], ["N", 0.0, 0.5, 0.1791], ["N", 0.1667, 0.8333, 0.1791], ["N", 0.0, 0.0, 0.1791], ["N", 0.1667, 0.3333, 0.1791], ["N", 0.3333, 0.6667, 0.1791], ["N", 0.3333, 0.1667, 0.1791], ["N", 0.5, 0.5, 0.1791], ["N", 0.6667, 0.8333, 0.1791], ["N", 0.5, 0.0, 0.1791], ["N", 0.6667, 0.3333, 0.1791], ["N", 0.8333, 0.6667, 0.1791], ["N", 0.8333, 0.1667, 0.1791], ["Ga", 0.0, 0.5, 0.2206], ["Ga", 0.1667, 0.8333, 0.2206], ["Ga", 0.0, 0.0, 0.2206], ["Ga", 0.1667, 0.3333, 0.2206], ["Ga", 0.3333, 0.6667, 0.2206], ["Ga", 0.3333, 0.1667, 0.2206], ["Ga", 0.5, 0.5, 0.2206], ["Ga", 0.6667, 0.8333, 0.2206], ["Ga", 0.5, 0.0, 0.2206], ["Ga", 0.6667, 0.3333, 0.2206], ["Ga", 0.8333, 0.6667, 0.2206], ["Ga", 0.8333, 0.1667, 0.2206], ["N", 0.1667, 0.6667, 0.2342], ["N", 0.3333, 1.0, 0.2342], ["N", 0.1667, 0.1667, 0.2342], ["N", 0.3333, 0.5, 0.2342], ["N", 0.5, 0.8333, 0.2342], ["N", 0.5, 0.3333, 0.2342], ["N", 0.6667, 0.6667, 0.2342], ["N", 0.8333, 1.0, 0.2342], ["N", 0.6667, 0.1667, 0.2342], ["N", 0.8333, 0.5, 0.2342], ["N", 0.0, 0.8333, 0.2342], ["N", 1.0, 0.3333, 0.2342], ["H", 0.3333, 1.0, 0.2559], ["H", 0.1667, 0.1667, 0.2559], ["H", 0.3333, 0.5, 0.2559], ["H", 0.5, 0.8333, 0.2559], ["H", 0.6667, 0.6667, 0.2559], ["H", 0.6667, 0.1667, 0.2559], ["H", 0.8333, 0.5, 0.2559], ["H", 0.0, 0.8333, 0.2559], ["H", 1.0, 0.3333, 0.2559], ["O", 0.1788, 0.997, 0.8092], ["O", 0.1355, 0.8062, 0.9616], ["O", 0.4592, 0.2868, 0.8056], ["O", 0.5514, 0.8069, 0.7389], ["Sn", 0.4034, 0.6504, 0.8682], ["O", 0.7164, 0.2039, 0.7941], ["Sn", 0.865, 0.6681, 0.7756], ["Sn", 0.7182, 0.9677, 0.7153], ["O", 0.7098, 0.6562, 0.7472], ["O", 0.2167, 0.7523, 0.7355], ["O", 0.1969, 0.1783, 0.8497], ["O", 0.6897, 0.3478, 0.6361], ["O", 0.583, 0.3041, 0.7421], ["O", 0.749, 0.3649, 0.6917], ["Sn", 0.5045, 0.8223, 0.6555], ["O", 0.0095, 0.338, 0.9191], ["Sn", 0.1894, 0.0056, 0.6609], ["Sn", 0.912, 0.3832, 0.7169], ["O", 0.3017, 0.495, 0.6864], ["O", 0.1649, 0.1649, 0.6789], ["O", 0.5395, 0.6387, 0.8], ["O", 0.989, 0.5094, 0.6347], ["O", 0.8028, 0.6272, 0.6909], ["Sn", 0.0982, 0.6153, 0.8266], ["Sn", 0.9944, 0.8312, 0.9427], ["O", 0.2534, 0.6842, 0.7946], ["O", 0.5315, 0.9977, 0.9613], ["Sn", 0.1338, 0.5158, 0.9401], ["Dy", 0.2263, 0.8781, 0.7789], ["Sn", 0.3913, 0.925, 0.7139], ["O", 0.6151, 0.7727, 0.6872], ["O", 0.503, 0.5027, 0.6354], ["O", 0.85, 0.1689, 0.6348], ["Sn", 0.6746, 0.4846, 0.7225], ["O", 0.0262, 0.8219, 0.7508], ["O", 0.8142, 0.6945, 0.9608], ["Sn", 0.4565, 0.6224, 0.7119], ["O", 0.1687, 0.3575, 0.9614], ["O", 0.1625, 0.3462, 0.6369], ["Dy", 0.9684, 0.3096, 0.8721], ["Sn", 0.8411, 0.1413, 0.7727], ["O", 0.8668, 0.1571, 0.9605], ["O", 0.6477, 0.0082, 0.9096], ["O", 0.5867, 0.0135, 0.6946], ["O", 0.638, 0.324, 0.9607], ["O", 0.2445, 0.2344, 0.9168], ["O", 0.3175, 0.1421, 0.9642], ["O", 0.719, 0.4938, 0.794], ["Dy", 0.9935, 0.0154, 0.8211], ["O", 0.1108, 0.6137, 0.9081], ["O", 0.6174, 0.7798, 0.9594], ["O", 0.977, 0.3209, 0.6826], ["O", 0.034, 0.4168, 0.7507], ["Sn", 0.0078, 0.1764, 0.6601], ["O", 0.3146, 0.6668, 0.9596], ["Dy", 0.7701, 0.2587, 0.9361], ["O", 0.4839, 0.6843, 0.9094], ["Sn", 0.0087, 0.7278, 0.714], ["Sn", 0.6318, 0.0412, 0.8265], ["O", 0.5067, 0.4838, 0.9605], ["O", 0.8351, 0.6653, 0.6339], ["O", 0.4612, 0.2814, 0.863], ["Sn", 0.4903, 0.8328, 0.9378], ["O", 0.3294, 0.0269, 0.6906], ["O", 0.8202, 0.9663, 0.7499], ["O", 0.3115, 0.9834, 0.8683], ["Sn", 0.3405, 0.1215, 0.8345], ["O", 0.4215, 0.0163, 0.7528], ["O", 0.8427, 0.8177, 0.7954], ["O", 0.772, 0.8023, 0.9078], ["O", 0.021, 0.5786, 0.6912], ["O", 0.9625, 0.4682, 0.9627], ["O", 0.0052, 0.4214, 0.8339], ["O", 0.9953, 0.173, 0.7956], ["O", 0.4522, 0.512, 0.8514], ["O", 0.5614, 0.8603, 0.8592], ["O", 0.8564, 0.8678, 0.8557], ["O", 0.0251, 0.7051, 0.857], ["O", 0.3641, 0.759, 0.6889], ["Sn", 0.5761, 0.5002, 0.8187], ["O", 0.0109, 0.0083, 0.9589], ["Sn", 0.6672, 0.7873, 0.7735], ["O", 0.7709, 0.57, 0.9085], ["O", 0.5974, 0.1495, 0.8555], ["Sn", 0.4456, 0.2903, 0.9399], ["Dy", 0.1685, 0.5437, 0.6627], ["O", 0.3421, 0.6795, 0.6333], ["Sn", 0.4978, 0.0385, 0.8888], ["O", 0.0405, 0.8401, 0.9025], ["Dy", 0.6912, 0.1787, 0.6605], ["Sn", 0.651, 0.3867, 0.8837], ["Sn", 0.8409, 0.5194, 0.6581], ["Sn", 0.2131, 0.5863, 0.7575], ["O", 0.3338, 0.1701, 0.6365], ["O", 0.0297, 0.6918, 0.7971], ["O", 0.8736, 0.5412, 0.7388], ["O", 0.7152, 0.539, 0.8531], ["Sn", 0.6345, 0.6327, 0.9311], ["O", 0.5074, 0.435, 0.9073], ["O", 0.2661, 0.7094, 0.8548], ["O", 0.1744, 0.8499, 0.6368], ["O", 0.0258, 0.866, 0.6855], ["O", 0.5411, 0.209, 0.9126], ["O", 0.3532, 0.5402, 0.7476], ["Sn", 0.3155, 0.3315, 0.878], ["Dy", 0.3686, 0.3584, 0.6651], ["Sn", 0.0461, 0.1857, 0.9352], ["O", 0.6661, 0.835, 0.6335], ["O", 0.9985, 0.0019, 0.6365], ["Sn", 0.8614, 0.714, 0.8763], ["O", 0.7944, 0.1817, 0.7337], ["O", 0.8005, 0.3394, 0.8914], ["Sn", 0.7631, 0.9503, 0.8816], ["O", 0.5258, 0.9971, 0.6363], ["O", 0.9448, 0.1041, 0.8982], ["O", 0.4435, 0.0371, 0.8086], ["O", 0.3649, 0.8661, 0.9102], ["O", 0.511, 0.4725, 0.7036], ["Dy", 0.8168, 0.8128, 0.6633], ["O", 0.6793, 0.9558, 0.7946], ["Sn", 0.1841, 0.7865, 0.8861], ["O", 0.8485, 0.0183, 0.683], ["O", 0.2321, 0.4567, 0.8807], ["O", 0.8163, 0.0941, 0.849], ["Sn", 0.5456, 0.203, 0.7774]]}, "structure_after_r2scan": {"lattice_angstrom": [[9.567, 5.524, 0.0], [-9.567, 5.524, 0.0], [0.0, 0.0, 47.089]], "sites_fractional": [["Ga", 0.9991, 0.5021, 0.5952], ["Ga", 0.1699, 0.8368, 0.5981], ["Ga", 0.0021, 0.001, 0.5962], ["Ga", 0.1702, 0.3377, 0.5969], ["Ga", 0.3359, 0.6682, 0.5938], ["Ga", 0.3373, 0.1689, 0.5973], ["Ga", 0.5035, 0.5033, 0.5974], ["Ga", 0.6692, 0.8344, 0.594], ["Ga", 0.5031, 0.0003, 0.5965], ["Ga", 0.669, 0.3372, 0.5963], ["Ga", 0.8353, 0.668, 0.5944], ["Ga", 0.8392, 0.1684, 0.5951], ["N", 0.1674, 0.6695, 0.5827], ["N", 0.3379, 0.0023, 0.5831], ["N", 0.169, 0.1694, 0.5833], ["N", 0.3352, 0.5007, 0.5821], ["N", 0.5026, 0.8361, 0.5815], ["N", 0.5025, 0.3346, 0.5828], ["N", 0.6689, 0.6678, 0.5816], ["N", 0.8371, 0.0016, 0.5818], ["N", 0.67, 0.1689, 0.5833], ["N", 0.8336, 0.5008, 0.5816], ["N", 0.0034, 0.836, 0.5825], ["N", 0.0038, 0.3371, 0.5823], ["Ga", 0.1665, 0.6676, 0.5411], ["Ga", 0.3339, 0.0004, 0.5415], ["Ga", 0.1672, 0.1673, 0.5415], ["Ga", 0.3336, 0.4994, 0.5409], ["Ga", 0.5004, 0.8342, 0.5404], ["Ga", 0.5001, 0.3334, 0.5414], ["Ga", 0.6664, 0.6661, 0.5406], ["Ga", 0.8343, 0.0002, 0.5405], ["Ga", 0.6668, 0.167, 0.5413], ["Ga", 0.833, 0.4998, 0.5404], ["Ga", 0.0009, 0.834, 0.5411], ["Ga", 0.0012, 0.3342, 0.5409], ["N", 0.0, 0.5, 0.5271], ["N", 0.1667, 0.8333, 0.5271], ["N", 0.0, 0.0, 0.5271], ["N", 0.1667, 0.3333, 0.5271], ["N", 0.3333, 0.6667, 0.5271], ["N", 0.3333, 0.1667, 0.5271], ["N", 0.5, 0.5, 0.5271], ["N", 0.6667, 0.8333, 0.5271], ["N", 0.5, 0.0, 0.5271], ["N", 0.6667, 0.3333, 0.5271], ["N", 0.8333, 0.6667, 0.5271], ["N", 0.8333, 0.1667, 0.5271], ["Ga", 0.0, 0.5, 0.4855], ["Ga", 0.1667, 0.8333, 0.4855], ["Ga", 0.0, 0.0, 0.4855], ["Ga", 0.1667, 0.3333, 0.4855], ["Ga", 0.3333, 0.6667, 0.4855], ["Ga", 0.3333, 0.1667, 0.4855], ["Ga", 0.5, 0.5, 0.4855], ["Ga", 0.6667, 0.8333, 0.4855], ["Ga", 0.5, 0.0, 0.4855], ["Ga", 0.6667, 0.3333, 0.4855], ["Ga", 0.8333, 0.6667, 0.4855], ["Ga", 0.8333, 0.1667, 0.4855], ["N", 0.1667, 0.6667, 0.4719], ["N", 0.3333, 1.0, 0.4719], ["N", 0.1667, 0.1667, 0.4719], ["N", 0.3333, 0.5, 0.4719], ["N", 0.5, 0.8333, 0.4719], ["N", 0.5, 0.3333, 0.4719], ["N", 0.6667, 0.6667, 0.4719], ["N", 0.8333, 1.0, 0.4719], ["N", 0.6667, 0.1667, 0.4719], ["N", 0.8333, 0.5, 0.4719], ["N", 0.0, 0.8333, 0.4719], ["N", 1.0, 0.3333, 0.4719], ["Ga", 0.1667, 0.6667, 0.4304], ["Ga", 0.3333, 1.0, 0.4304], ["Ga", 0.1667, 0.1667, 0.4304], ["Ga", 0.3333, 0.5, 0.4304], ["Ga", 0.5, 0.8333, 0.4304], ["Ga", 0.5, 0.3333, 0.4304], ["Ga", 0.6667, 0.6667, 0.4304], ["Ga", 0.8333, 1.0, 0.4304], ["Ga", 0.6667, 0.1667, 0.4304], ["Ga", 0.8333, 0.5, 0.4304], ["Ga", 0.0, 0.8333, 0.4304], ["Ga", 1.0, 0.3333, 0.4304], ["N", 0.0, 0.5, 0.4168], ["N", 0.1667, 0.8333, 0.4168], ["N", 0.0, 0.0, 0.4168], ["N", 0.1667, 0.3333, 0.4168], ["N", 0.3333, 0.6667, 0.4168], ["N", 0.3333, 0.1667, 0.4168], ["N", 0.5, 0.5, 0.4168], ["N", 0.6667, 0.8333, 0.4168], ["N", 0.5, 0.0, 0.4168], ["N", 0.6667, 0.3333, 0.4168], ["N", 0.8333, 0.6667, 0.4168], ["N", 0.8333, 0.1667, 0.4168], ["Ga", 0.0, 0.5, 0.3752], ["Ga", 0.1667, 0.8333, 0.3752], ["Ga", 0.0, 0.0, 0.3752], ["Ga", 0.1667, 0.3333, 0.3752], ["Ga", 0.3333, 0.6667, 0.3752], ["Ga", 0.3333, 0.1667, 0.3752], ["Ga", 0.5, 0.5, 0.3752], ["Ga", 0.6667, 0.8333, 0.3752], ["Ga", 0.5, 0.0, 0.3752], ["Ga", 0.6667, 0.3333, 0.3752], ["Ga", 0.8333, 0.6667, 0.3752], ["Ga", 0.8333, 0.1667, 0.3752], ["N", 0.1667, 0.6667, 0.3616], ["N", 0.3333, 1.0, 0.3616], ["N", 0.1667, 0.1667, 0.3616], ["N", 0.3333, 0.5, 0.3616], ["N", 0.5, 0.8333, 0.3616], ["N", 0.5, 0.3333, 0.3616], ["N", 0.6667, 0.6667, 0.3616], ["N", 0.8333, 1.0, 0.3616], ["N", 0.6667, 0.1667, 0.3616], ["N", 0.8333, 0.5, 0.3616], ["N", 0.0, 0.8333, 0.3616], ["N", 1.0, 0.3333, 0.3616], ["H", 0.3333, 1.0, 0.34], ["H", 0.1667, 0.1667, 0.34], ["H", 0.3333, 0.5, 0.34], ["H", 0.5, 0.8333, 0.34], ["H", 0.6667, 0.6667, 0.34], ["H", 0.6667, 0.1667, 0.34], ["H", 0.8333, 0.5, 0.34], ["H", 0.0, 0.8333, 0.34], ["H", 1.0, 0.3333, 0.34], ["Ga", 0.9915, 0.4949, 0.0008], ["Ga", 0.1658, 0.8303, 0.9999], ["Ga", 0.9995, 0.0017, 0.0001], ["Ga", 0.1665, 0.3365, 0.0007], ["Ga", 0.3303, 0.6659, 0.0], ["Ga", 0.3302, 0.1614, 0.0017], ["Ga", 0.4986, 0.4977, 0.0003], ["Ga", 0.6606, 0.8266, 0.9986], ["Ga", 0.5024, 0.0008, 0.9989], ["Ga", 0.6611, 0.3327, 0.9995], ["Ga", 0.8286, 0.6664, 0.0002], ["Ga", 0.8375, 0.1635, 0.999], ["N", 0.1624, 0.662, 0.0136], ["N", 0.3334, 0.995, 0.0138], ["N", 0.1636, 0.1673, 0.0137], ["N", 0.3344, 0.5018, 0.0134], ["N", 0.4978, 0.8311, 0.0131], ["N", 0.496, 0.3313, 0.0143], ["N", 0.663, 0.6643, 0.0137], ["N", 0.8285, 0.9927, 0.0126], ["N", 0.6705, 0.1685, 0.0126], ["N", 0.8277, 0.5004, 0.0135], ["N", 0.9982, 0.8338, 0.013], ["N", 0.9984, 0.3315, 0.0144], ["Ga", 0.1662, 0.666, 0.055], ["Ga", 0.3338, 0.9989, 0.055], ["Ga", 0.1661, 0.167, 0.0552], ["Ga", 0.3337, 0.5005, 0.0551], ["Ga", 0.4999, 0.8332, 0.0547], ["Ga", 0.5, 0.3334, 0.0554], ["Ga", 0.6662, 0.6667, 0.0551], ["Ga", 0.8323, 0.9989, 0.0546], ["Ga", 0.6675, 0.1671, 0.0544], ["Ga", 0.8323, 0.5, 0.055], ["Ga", 0.9999, 0.8335, 0.0549], ["Ga", 0.9996, 0.3329, 0.0553], ["N", 0.0, 0.5, 0.0687], ["N", 0.1667, 0.8333, 0.0687], ["N", 0.0, 0.0, 0.0687], ["N", 0.1667, 0.3333, 0.0687], ["N", 0.3333, 0.6667, 0.0687], ["N", 0.3333, 0.1667, 0.0687], ["N", 0.5, 0.5, 0.0687], ["N", 0.6667, 0.8333, 0.0687], ["N", 0.5, 0.0, 0.0687], ["N", 0.6667, 0.3333, 0.0687], ["N", 0.8333, 0.6667, 0.0687], ["N", 0.8333, 0.1667, 0.0687], ["Ga", 0.0, 0.5, 0.1103], ["Ga", 0.1667, 0.8333, 0.1103], ["Ga", 0.0, 0.0, 0.1103], ["Ga", 0.1667, 0.3333, 0.1103], ["Ga", 0.3333, 0.6667, 0.1103], ["Ga", 0.3333, 0.1667, 0.1103], ["Ga", 0.5, 0.5, 0.1103], ["Ga", 0.6667, 0.8333, 0.1103], ["Ga", 0.5, 0.0, 0.1103], ["Ga", 0.6667, 0.3333, 0.1103], ["Ga", 0.8333, 0.6667, 0.1103], ["Ga", 0.8333, 0.1667, 0.1103], ["N", 0.1667, 0.6667, 0.1239], ["N", 0.3333, 1.0, 0.1239], ["N", 0.1667, 0.1667, 0.1239], ["N", 0.3333, 0.5, 0.1239], ["N", 0.5, 0.8333, 0.1239], ["N", 0.5, 0.3333, 0.1239], ["N", 0.6667, 0.6667, 0.1239], ["N", 0.8333, 1.0, 0.1239], ["N", 0.6667, 0.1667, 0.1239], ["N", 0.8333, 0.5, 0.1239], ["N", 0.0, 0.8333, 0.1239], ["N", 1.0, 0.3333, 0.1239], ["Ga", 0.1667, 0.6667, 0.1655], ["Ga", 0.3333, 1.0, 0.1655], ["Ga", 0.1667, 0.1667, 0.1655], ["Ga", 0.3333, 0.5, 0.1655], ["Ga", 0.5, 0.8333, 0.1655], ["Ga", 0.5, 0.3333, 0.1655], ["Ga", 0.6667, 0.6667, 0.1655], ["Ga", 0.8333, 1.0, 0.1655], ["Ga", 0.6667, 0.1667, 0.1655], ["Ga", 0.8333, 0.5, 0.1655], ["Ga", 0.0, 0.8333, 0.1655], ["Ga", 1.0, 0.3333, 0.1655], ["N", 0.0, 0.5, 0.1791], ["N", 0.1667, 0.8333, 0.1791], ["N", 0.0, 0.0, 0.1791], ["N", 0.1667, 0.3333, 0.1791], ["N", 0.3333, 0.6667, 0.1791], ["N", 0.3333, 0.1667, 0.1791], ["N", 0.5, 0.5, 0.1791], ["N", 0.6667, 0.8333, 0.1791], ["N", 0.5, 0.0, 0.1791], ["N", 0.6667, 0.3333, 0.1791], ["N", 0.8333, 0.6667, 0.1791], ["N", 0.8333, 0.1667, 0.1791], ["Ga", 0.0, 0.5, 0.2206], ["Ga", 0.1667, 0.8333, 0.2206], ["Ga", 0.0, 0.0, 0.2206], ["Ga", 0.1667, 0.3333, 0.2206], ["Ga", 0.3333, 0.6667, 0.2206], ["Ga", 0.3333, 0.1667, 0.2206], ["Ga", 0.5, 0.5, 0.2206], ["Ga", 0.6667, 0.8333, 0.2206], ["Ga", 0.5, 0.0, 0.2206], ["Ga", 0.6667, 0.3333, 0.2206], ["Ga", 0.8333, 0.6667, 0.2206], ["Ga", 0.8333, 0.1667, 0.2206], ["N", 0.1667, 0.6667, 0.2342], ["N", 0.3333, 1.0, 0.2342], ["N", 0.1667, 0.1667, 0.2342], ["N", 0.3333, 0.5, 0.2342], ["N", 0.5, 0.8333, 0.2342], ["N", 0.5, 0.3333, 0.2342], ["N", 0.6667, 0.6667, 0.2342], ["N", 0.8333, 1.0, 0.2342], ["N", 0.6667, 0.1667, 0.2342], ["N", 0.8333, 0.5, 0.2342], ["N", 0.0, 0.8333, 0.2342], ["N", 1.0, 0.3333, 0.2342], ["H", 0.3333, 1.0, 0.2559], ["H", 0.1667, 0.1667, 0.2559], ["H", 0.3333, 0.5, 0.2559], ["H", 0.5, 0.8333, 0.2559], ["H", 0.6667, 0.6667, 0.2559], ["H", 0.6667, 0.1667, 0.2559], ["H", 0.8333, 0.5, 0.2559], ["H", 0.0, 0.8333, 0.2559], ["H", 1.0, 0.3333, 0.2559], ["O", 0.1868, 0.9977, 0.8092], ["O", 0.1412, 0.8085, 0.9615], ["O", 0.4679, 0.2859, 0.8057], ["O", 0.5582, 0.8047, 0.739], ["Sn", 0.41, 0.6505, 0.8683], ["O", 0.7217, 0.2015, 0.7944], ["Sn", 0.8732, 0.6676, 0.7755], ["Sn", 0.7212, 0.9675, 0.7154], ["O", 0.7189, 0.6568, 0.747], ["O", 0.2261, 0.7521, 0.7358], ["O", 0.2054, 0.1806, 0.849], ["O", 0.6914, 0.3441, 0.6363], ["O", 0.587, 0.305, 0.7429], ["O", 0.7528, 0.3649, 0.692], ["Sn", 0.5067, 0.8199, 0.6549], ["O", 0.0131, 0.3385, 0.9191], ["Sn", 0.1903, 0.005, 0.6607], ["Sn", 0.9179, 0.3838, 0.7169], ["O", 0.3064, 0.4946, 0.6865], ["O", 0.1658, 0.1639, 0.6786], ["O", 0.5484, 0.6375, 0.7993], ["O", 0.9908, 0.5091, 0.6346], ["O", 0.808, 0.6262, 0.6907], ["Sn", 0.1075, 0.6179, 0.8268], ["Sn", 0.9998, 0.8336, 0.9431], ["O", 0.2618, 0.686, 0.7946], ["O", 0.5371, 0.0012, 0.9609], ["Sn", 0.1379, 0.5168, 0.9402], ["Dy", 0.2335, 0.8784, 0.7787], ["Sn", 0.3946, 0.9246, 0.7137], ["O", 0.6187, 0.773, 0.687], ["O", 0.501, 0.4999, 0.6352], ["O", 0.8542, 0.1687, 0.6343], ["Sn", 0.6802, 0.4833, 0.7224], ["O", 0.0341, 0.8198, 0.7505], ["O", 0.8179, 0.6955, 0.9604], ["Sn", 0.4616, 0.6216, 0.7117], ["O", 0.1724, 0.3589, 0.9614], ["O", 0.1646, 0.3466, 0.637], ["Dy", 0.9738, 0.3123, 0.8722], ["Sn", 0.8468, 0.14, 0.7728], ["O", 0.8701, 0.1589, 0.9604], ["O", 0.6514, 0.0085, 0.9092], ["O", 0.5907, 0.0175, 0.6959], ["O", 0.6423, 0.3271, 0.9605], ["O", 0.2511, 0.2389, 0.9165], ["O", 0.3215, 0.1451, 0.9637], ["O", 0.7273, 0.4948, 0.7942], ["Dy", 0.0027, 0.0161, 0.8212], ["O", 0.1184, 0.6095, 0.9067], ["O", 0.6228, 0.7832, 0.9592], ["O", 0.9787, 0.32, 0.6824], ["O", 0.0429, 0.4186, 0.7501], ["Sn", 0.0099, 0.1756, 0.6599], ["O", 0.3182, 0.6689, 0.9595], ["Dy", 0.7735, 0.2603, 0.9363], ["O", 0.4888, 0.6866, 0.9095], ["Sn", 0.0122, 0.7267, 0.7134], ["Sn", 0.6364, 0.0365, 0.8268], ["O", 0.5093, 0.4869, 0.9605], ["O", 0.8344, 0.6623, 0.6338], ["O", 0.4688, 0.2826, 0.8631], ["Sn", 0.4942, 0.8346, 0.9379], ["O", 0.3271, 0.0233, 0.691], ["O", 0.8263, 0.9673, 0.7495], ["O", 0.3152, 0.9848, 0.8687], ["Sn", 0.349, 0.1216, 0.8346], ["O", 0.4282, 0.0171, 0.7525], ["O", 0.8527, 0.8192, 0.795], ["O", 0.775, 0.8012, 0.9071], ["O", 0.0281, 0.5785, 0.6915], ["O", 0.9668, 0.4728, 0.9622], ["O", 0.0154, 0.4242, 0.8338], ["O", 0.0018, 0.1714, 0.7952], ["O", 0.4554, 0.5115, 0.8504], ["O", 0.5712, 0.8558, 0.8584], ["O", 0.8656, 0.8708, 0.8558], ["O", 0.0321, 0.7067, 0.8569], ["O", 0.3691, 0.7604, 0.6884], ["Sn", 0.5829, 0.4992, 0.8185], ["O", 0.0142, 0.0099, 0.9587], ["Sn", 0.6763, 0.7874, 0.7732], ["O", 0.7805, 0.5726, 0.9082], ["O", 0.5973, 0.1431, 0.8553], ["Sn", 0.4509, 0.2951, 0.9401], ["Dy", 0.1714, 0.5417, 0.6624], ["O", 0.343, 0.6784, 0.6331], ["Sn", 0.5014, 0.0426, 0.8896], ["O", 0.0465, 0.8393, 0.903], ["Dy", 0.6989, 0.1774, 0.6607], ["Sn", 0.6578, 0.3914, 0.8841], ["Sn", 0.8421, 0.5169, 0.6577], ["Sn", 0.2209, 0.5868, 0.7579], ["O", 0.3346, 0.1692, 0.6364], ["O", 0.0377, 0.691, 0.797], ["O", 0.8783, 0.5393, 0.7388], ["O", 0.7206, 0.5419, 0.8532], ["Sn", 0.6394, 0.6364, 0.9315], ["O", 0.5161, 0.4403, 0.9072], ["O", 0.2754, 0.7129, 0.8548], ["O", 0.1752, 0.8506, 0.6365], ["O", 0.0271, 0.8655, 0.6854], ["O", 0.5452, 0.2123, 0.9128], ["O", 0.3584, 0.5385, 0.7473], ["Sn", 0.3213, 0.3322, 0.8776], ["Dy", 0.3716, 0.3568, 0.6653], ["Sn", 0.0508, 0.1875, 0.9353], ["O", 0.6677, 0.8321, 0.6331], ["O", 0.9978, 0.9998, 0.6364], ["Sn", 0.8686, 0.7163, 0.8763], ["O", 0.8007, 0.1838, 0.7342], ["O", 0.8019, 0.3361, 0.8909], ["Sn", 0.7697, 0.9522, 0.8816], ["O", 0.5314, 0.9973, 0.6366], ["O", 0.9517, 0.1046, 0.8982], ["O", 0.4484, 0.0333, 0.8086], ["O", 0.3685, 0.8687, 0.9107], ["O", 0.5178, 0.4735, 0.7035], ["Dy", 0.8192, 0.8122, 0.6629], ["O", 0.685, 0.954, 0.7944], ["Sn", 0.1901, 0.7869, 0.8862], ["O", 0.8475, 0.0188, 0.6825], ["O", 0.2387, 0.4576, 0.8804], ["O", 0.8224, 0.0966, 0.8492], ["Sn", 0.5517, 0.2, 0.7775]]}, "definitions": "The barrier for holes is the channel's valence edge less the insulator's, and that for electrons is the insulator's conduction edge less the channel's. By our own rule, the glass's valence edge passes over one filled level for every 20 anions, which in oxides usually puts it 0.2 to 0.7 eV under the highest, and with nitrogen can put it further. Its conduction edge passes over up to as many empty levels that are spread over fewer than ten atoms.", "run_times": ["r²SCAN and HSE06 on the channel's crystal in our DFT code (4 atoms): 11 s on 16 vCPUs (Intel Xeon).", "melt, quench and vibrations of the glass with PET-MAD, 6 runs (116 atoms): 2,142 to 3,039 s each on 4 vCPUs (AMD EPYC).", "r²SCAN relaxation of the glass in our DFT code, 6 runs (116 atoms): 229 to 1,131 s each on 16 vCPUs (AMD EPYC, Intel Xeon).", "levels of the glass in our DFT code, once with HSE06 and twice with dielectric-dependent PBE0, 6 runs (116 atoms): 370 to 496 s each on 16 vCPUs (AMD EPYC).", "melt and quench of the insulator on the channel with PET-MAD, 10 runs (293 atoms): 762 to 4,343 s each on 16 vCPUs (AMD EPYC, Intel Xeon).", "r²SCAN relaxation of the stack in our DFT code, 10 runs (383 atoms): 339 to 1,789 s each on 16 vCPUs (AMD EPYC, Intel Xeon)."]}